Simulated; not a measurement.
{"property": "migration barrier of a dopant or an impurity", "host": "YF3", "host_structure": "orthorhombic", "guest": "Zr", "defect": "interstitial Zr", "charge": 2, "unpaired_electrons": 2, "choice_of_charge": "A rough first look in r²SCAN tried the charges +4, +3 and +2. This one was taken as the lowest of those over part of the gap. It needn't be the stable one at a given Fermi level.", "definition": "The highest point of the lowest path that was found on which the guest can travel without end in at least one direction, counted from the defect's lowest form (a form is a relaxed local minimum), at a fixed charge and spin. As for diffusion in equilibrium, the path needn't pass through that form, though a guest that starts there has to get out of it first. The guest may take a host atom's site while that atom stays beside it (within 3.3 Å for the lowest form, unless the path has a lower one, and about 4.6 Å on the way, or 0.3 Å more in the larger cell). It leaves out the energy to form the defect, and any trapping at others.", "method": "Plane-wave PAW DFT in our DFT code, on the host's r²SCAN lattice, with the supercell fixed and all atoms free. Forms were relaxed from many starts and joined by climbing-image elastic bands, in r²SCAN at 420 eV, in 64 sites with one mean-value k-point. The search then went on from its low forms and hops in 256 sites with the Γ point. In all it took 278 relaxations and 214 bands in r²SCAN. r²SCAN's barrier is from single points on the deciding structures, at 520 eV with one mean-value k-point. HSE06's adds to each of those the change from r²SCAN to HSE06 in the 64-site cell, where both relaxed the forms and the bands. HSE06 had no search of its own. The number of unpaired electrons was held, and a path on which it changes could be lower. A charged cell has a uniform background, and no correction, which would nearly cancel in a barrier. There is no zero-point, thermal, spin–orbit or added dispersion term.", "known_errors": "Against measured barriers of interstitials, r²SCAN missed 13 in covalent semiconductors, mostly silicon, by 0.11 eV on average (at worst 0.75 too low); 5 of H, Li and He in TiO₂, SnO₂ and In₂O₃ by 0.42 eV on average (at worst 1.15 too low); and 10 loosely measured ones, most in nitrides, by 0.43 eV on average (at worst 1.15 too low). HSE06 did about as well. None was of a halogen or in HfO₂, ZrO₂ or Al₂O₃, and a measured barrier can include trapping or be along a harder direction. The search can miss a lower form or path. A second one, with other random starts and twice the effort, moved 3 of 97 barriers by over 0.1 eV. VASP, on the same structures, came within 0.02 eV of 18 r²SCAN barriers of closed-shell defects in hosts with a gap, on average, and 0.11 at worst.", "doubts": ["Some of these results are doubtful; see the notes after them."], "migration_barrier_eV": {"r2SCAN": 1.36, "HSE06": 1.3}, "r2SCAN_barrier_is_for_travel": "along [0 1 0]", "directions": {"about": "These are r²SCAN's as relaxed, and those by extent count from form A. Directions and planes are in the conventional cell, and stand for their equivalents, which together may span more dimensions than one path does. All but the lowest had a lighter search, and so are upper bounds.", "r2SCAN_barriers_by_extent_of_travel_eV": {"along [0 1 0]": 1.36, "in all three dimensions": 1.8}}, "path": {"about": "Structures and energies here are r²SCAN's as relaxed, before the final single points, and energies count from form A. A letter stands for all of a form's copies by symmetry, and a hop may be taken either way. Up to five of the lowest forms are listed, with those on the path. Other atoms than those named may lie well off their sites.", "forms": {"A": {"r2SCAN_energy_eV": 0.0, "is": "Zr between the sites. Nearest to the guest are 7 F at 2.10 to 2.26 Å."}, "B": {"r2SCAN_energy_eV": 0.05, "is": "Zr between the sites. Nearest to the guest are 7 F at 2.12 to 2.31 Å."}, "C": {"r2SCAN_energy_eV": 0.78, "is": "Zr 0.9 Å from a site of Y, with a displaced Y atom 2.8 Å from it. Nearest to the guest are 7 F at 2.09 to 2.45 Å."}, "D": {"r2SCAN_energy_eV": 0.91, "is": "Zr between the sites, with a displaced Y atom 2.8 Å from it. Nearest to the guest are 6 F at 2.06 to 2.25 Å."}, "E": {"r2SCAN_energy_eV": 1.14, "is": "Zr between the sites. Nearest to the guest are 7 F at 2.07 to 2.37 Å."}, "F": {"r2SCAN_energy_eV": 1.2, "is": "Zr between the sites. Nearest to the guest are 7 F at 2.03 to 2.41 Å."}}, "hops": [{"hop": 1, "between": ["A", "B"], "largest_moves": "F by 0.4 Å and F by 0.4 Å", "r2SCAN_energies_along_it_eV": [0.0, 0.01, 0.04, 0.06, 0.05]}, {"hop": 2, "between": ["B", "E"], "largest_moves": "Zr by 1.3 Å", "r2SCAN_energies_along_it_eV": [0.05, 0.28, 0.67, 0.78, 1.19, 1.14]}, {"hop": 3, "between": ["E", "F"], "largest_moves": "Zr by 0.7 Å", "r2SCAN_energies_along_it_eV": [1.14, 1.22, 1.36, 1.24, 1.2], "is_the_highest": true}, {"hop": 4, "between": ["E", "F"], "largest_moves": "F by 0.8 Å and Zr by 0.5 Å", "r2SCAN_energies_along_it_eV": [1.14, 1.17, 1.2, 1.24, 1.2]}, {"hop": 5, "between": ["B", "B"], "largest_moves": "Zr by 0.8 Å", "r2SCAN_energies_along_it_eV": [0.05, 0.16, 0.27, 0.16, 0.05]}], "a_sequence_of_hops_that_repeats": [1, 2, 3, 4, 2, 5, 1], "at_the_highest_saddle": "Nearest to the guest are 6 F at 2.02 to 2.27 Å."}, "other_spins_with_energies_over_this_lowest_form": [{"unpaired_electrons": 0, "is_a_closed_shell": true, "lowest_form_eV": {"r2SCAN": 0.06, "HSE06": 0.02}, "top_of_its_path_eV": {"r2SCAN": 1.15, "HSE06": 1.09}}], "r2SCAN_as_relaxed_by_sites_in_the_supercell_eV": {"64": 1.51, "256": 1.36, "64, for the larger cell's form and saddle": 1.53}, "structures": {"about": "The cells are the host's r²SCAN ones. The atoms are those within 4.5 Å of the guest, in Å from it, as r²SCAN relaxed them. The saddle needn't lie beside the lowest form.", "space_group": "Pnma (62)", "conventional_cell_ang": [[6.374, 0.0, 0.0], [0.0, 6.862, 0.0], [0.0, 0.0, 4.377]], "supercell_ang": [[12.748, 0.0, -8.754], [-12.748, 0.0, -8.754], [0.0, 13.723, 8.754]], "lowest_form": ["Zr 0.00 0.00 0.00", "F 1.45 0.63 1.38", "F -0.43 -2.06 0.11", "F 0.54 1.77 -1.07", "F -2.14 0.21 0.05", "F -0.79 -0.46 -1.98", "F 1.98 -0.42 -0.94", "F -0.77 -0.39 2.09", "Y -1.00 1.98 2.04", "Y 0.97 -1.92 2.21", "Y 2.59 1.94 -0.06", "Y -2.46 -1.96 -0.86", "Y 1.05 -1.82 -2.68", "F 0.99 3.04 1.24", "F 1.14 0.40 -3.27", "F -2.00 2.88 0.16", "Y -0.69 1.78 -3.07", "F 2.16 -2.96 -1.01", "F -0.91 -2.99 -2.19", "F 3.10 -1.76 1.37", "F -3.25 -1.79 1.33", "F -2.85 1.66 -2.24", "F -1.00 -3.07 2.34", "F 0.34 1.71 3.70", "F -3.15 1.64 2.10", "F 2.26 -0.49 3.47", "F 1.16 -3.92 1.24", "Y -3.94 1.67 -0.23", "F 4.27 0.44 0.09", "F -4.22 -0.51 -1.02", "F 3.43 1.71 -2.18", "F -0.93 3.82 -2.10", "Y 4.09 -1.73 -0.69"], "highest_saddle": ["Zr 0.00 0.00 0.00", "F 1.74 0.15 1.00", "F -1.54 -1.20 -0.84", "F -1.36 1.44 -0.80", "F -1.75 0.12 1.40", "F 1.40 1.11 -1.39", "F -0.06 -1.79 1.39", "F -0.08 2.23 1.60", "Y -0.36 0.16 -2.82", "F 2.04 -1.22 -1.64", "Y 0.17 0.23 2.88", "Y -3.33 0.15 -0.31", "F 0.71 -3.31 -0.43", "Y 3.39 0.10 -0.42", "F -0.15 -2.06 -2.77", "F 0.70 3.57 -0.45", "Y -1.51 -3.36 0.21", "F -2.52 0.19 -2.69", "F -0.16 2.39 -2.82", "F 1.92 -1.22 2.94", "F 3.09 -2.01 0.54", "F 3.02 2.30 0.41", "F 2.01 1.54 2.92", "Y -1.48 3.62 0.25", "F -3.38 -2.00 0.52", "F -3.33 2.28 0.51", "F -1.31 -1.11 3.80", "Y 1.76 -3.29 1.90", "F -1.35 1.44 3.84", "F 1.16 0.12 -4.25", "Y 1.75 3.59 1.90", "Y 1.76 -3.30 -2.48"]}, "notes_on_the_results": {"doubts": ["If the spin changes on the way, to 0 unpaired electrons, the barrier in r²SCAN could be as low as 1.15 eV, or lower if opposite spins part. The crossing between the spins wasn't calculated.", "If the spin changes on the way, to 0 unpaired electrons, the barrier in HSE06 could be as low as 1.09 eV, or lower if opposite spins part. The crossing between the spins wasn't calculated."]}, "warnings_in_any_run_including_those_set_aside": {"cutoff_below_recommended": "The cutoff of 420 eV is below the recommended 500 eV.", "changed_orbitals": "An atom's p, d or f electrons moved to other orbitals or atoms between two SCF runs.", "neb_electronic_states": "The barrier may be based on energies from two different electronic states.", "barrier_in_doubt": "The path is highest at an end point, so it has no barrier, to the accuracy of force_tolerance.", "neb_end_point": "The last end point is at least 0.232 eV higher than another geometry on the same side of the energy maximum, so the barrier from this end point is underestimated.", "lost_moment": "An atom or the cell lost its initial magnetic moment."}, "run_times": ["a first look at one charge, with several r²SCAN relaxations side by side, in our DFT code (65 atoms): 257 s on 16 vCPUs (AMD EPYC).", "a stretch of the search, which is many r²SCAN relaxations and elastic bands, in our DFT code, 9 runs (65 to 257 atoms): 3,170 to 6,727 s each on 16 vCPUs (AMD EPYC).", "r²SCAN single point, in our DFT code, 6 runs (65 atoms): 10 to 19 s each on 16 vCPUs (AMD EPYC).", "r²SCAN single point, at the higher cutoff and on the finer mesh, in our DFT code, 10 runs (257 atoms): 70 to 198 s each on 16 vCPUs (AMD EPYC).", "relaxations in r²SCAN and then in HSE06, in our DFT code, 3 runs (65 atoms): 54 to 140 s each on 16 vCPUs (AMD EPYC).", "elastic bands in r²SCAN and then in HSE06, with their ends' relaxations, in our DFT code, 7 runs (65 atoms): 551 to 1,221 s each on 16 vCPUs (AMD EPYC).", "HSE06 single point, in our DFT code, 2 runs (65 atoms): 36 to 84 s each on 16 vCPUs (AMD EPYC).", "r²SCAN single points that test a closed shell against spin-polarised states, in our DFT code (257 atoms): 378 s on 16 vCPUs (AMD EPYC).", "r²SCAN and HSE06 single points that test a closed shell against spin-polarised states, in our DFT code, 2 runs (65 atoms): 263 to 363 s each on 16 vCPUs (AMD EPYC)."]}